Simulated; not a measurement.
{"formula": "Ta2Nb5Pt", "space_group": "I4/mmm", "property": "relaxed structure and formation energy", "method": {"name": "r²SCAN", "program": "dft", "known_error": "On alloys and other crystals with few anions or none in our tests, it missed measured formation enthalpies by 0.05 eV per atom and volumes by 1.5% on average. Its competing phases and elements may have used any of our builds. Put on one zero, their energies agreed within 0.13 meV per atom in nine of ten, but about one magnetic run in fifty ended in another state."}, "notes": ["A learned potential took the relaxation's first steps, and DFT finished it. No distortion of lower symmetry was looked for, except any that an order of spins or orbitals brings, so the crystal may be unstable against one.", "The values with spin–orbit coupling rest on a further run, with no atom moved. All the others leave it out.", "The hull is built from a list of measured and predicted phases of these elements, in the same method. Most of those were relaxed by a learned potential and then loosely by DFT, which in a few left the potential's cell as it was.", "In our tests the cohesive energies of 22 transition metals missed by 0.4 eV per atom on average, and a compound carries its elements' errors in proportion.", "The states at the Fermi level are averaged over about 0.1 eV.", "A label such as Nb1 counts that element's sites, in the structure's order.", "The formation energy is relative to bcc Ta, bcc Nb and fcc Pt.", "Our list of phases has no other structure of this formula, so none was compared."], "structure": {"cell": {"a": 4.612, "c": 13.196}, "sites": [["Ta", "4e", 0, 0, 0.2462], ["Nb", "2a", 0, 0, 0], ["Nb", "8g", 0, 0.5, 0.1248], ["Pt", "2b", 0, 0, 0.5]], "relaxed_in": "r²SCAN", "before_relaxation": {"source": "a calculated one from the Alexandria database", "space_group": "I4/mmm", "cell": {"a": 4.638, "c": 13.252}, "sites": [["Ta", "4e", 0, 0, 0.2462], ["Nb", "2a", 0, 0, 0], ["Nb", "8g", 0, 0.5, 0.125], ["Pt", "2b", 0, 0, 0.5]]}}, "values": {"formation_energy_eV_per_atom": -0.221, "energy_above_hull_meV_per_atom": 34, "cohesive_energy_eV_per_atom": 6.94, "band_gap_eV": 0.0, "states_at_fermi_level_per_eV_per_atom": 0.69, "unenhanced_sommerfeld_coefficient_mJ_per_K2_per_mol_of_atoms": 1.63, "density_g_per_cm3": 12.09, "volume_Å3_per_atom": 17.54, "magnetic_order": "none", "formation_energy_with_spin_orbit_eV_per_atom": -0.226, "band_gap_with_spin_orbit_eV": 0.0, "states_at_fermi_level_with_spin_orbit_per_eV_per_atom": 0.68, "dimensions_of_bonding": 3, "is_polar": false, "nearest_neighbours_Å": {"Ta–Nb": 2.81, "Nb–Nb": 2.83, "Nb–Pt": 2.83}, "neighbours": {"Ta": "9 Nb (4 at 2.81, 4 at 2.87 and 1 at 3.25 Å), 4 Ta at 3.26 Å and 1 Pt at 3.35 Å", "Nb1": "8 Nb at 2.83 Å, 2 Ta at 3.25 Å and 4 Pt at 3.26 Å", "Nb2": "4 Ta (2 at 2.81 and 2 at 2.87 Å), 8 Nb (2 at 2.83 and 6 at 3.26 to 3.30 Å) and 2 Pt at 2.83 Å", "Pt": "12 Nb (8 at 2.83 and 4 at 3.26 Å) and 2 Ta at 3.35 Å"}, "lowest_mixture_of_other_formulas": [{"formula": "Nb7Pt", "space_group": "F4_132", "share_of_atoms": 0.511, "formation_energy_eV_per_atom": -0.252, "structure_is_from": "our own calculations"}, {"formula": "Ta4Nb4Pt", "space_group": "I4/mmm", "share_of_atoms": 0.4, "formation_energy_eV_per_atom": -0.23, "structure_is_by_analogy": true}, {"formula": "Ta13Pt3", "space_group": "Pmmm", "share_of_atoms": 0.089, "formation_energy_eV_per_atom": -0.381, "structure_is_from": "our own calculations"}], "energy_above_that_mixture_meV_per_atom": 34}, "notes_on_the_results": {"notes": ["No lower state came from starting with parallel or opposed spins."]}, "run_times": {"relaxation_and_ground_state": ["The learned potential PET-MAD, first guess at the structure, which DFT may not use (8 atoms): 14 s on 4 vCPUs (AMD EPYC).", "r²SCAN single point, 12 runs: from 6 s (8 atoms, 243 k-points, light settings) to 25 s (16 atoms, 128 k-points, spin-polarised, light settings) on 4 vCPUs, summing to 2.8 min.", "r²SCAN relaxation (8 atoms, 256 k-points, 5 steps): 15 s on 4 vCPUs (Intel Xeon).", "r²SCAN single point with band energies (8 atoms, 288 k-points, bands at 153 k-points): 16 s on 4 vCPUs (AMD EPYC).", "r²SCAN single point with density of states (8 atoms, 147 k-points, 1,176-point k-mesh for the density of states): 16 s on 4 vCPUs (AMD EPYC).", "r²SCAN+SOC single point with density of states (8 atoms, 147 k-points, 1,176-point k-mesh for the density of states): 13 s on 16 vCPUs (AMD EPYC).", "Together these used 19 vCPU-minutes."]}}